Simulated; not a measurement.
{"formula": "Pd2GeSi", "space_group": "Pmn2_1", "property": "relaxed structure and formation energy", "method": {"name": "r²SCAN", "program": "dft", "known_error": "On alloys and other crystals with few anions or none in our tests, it missed measured formation enthalpies by 0.05 eV per atom and volumes by 1.5% on average. Its competing phases and elements may have used any of our builds. Put on one zero, their energies agreed within 0.13 meV per atom in nine of ten, but about one magnetic run in fifty ended in another state."}, "notes": ["A learned potential took the relaxation's first steps, and DFT finished it. No distortion of lower symmetry was looked for, except any that an order of spins or orbitals brings, so the crystal may be unstable against one.", "The hull is built from a list of measured and predicted phases of these elements, in the same method. Most of those were relaxed by a learned potential and then loosely by DFT, which in a few left the potential's cell as it was.", "In our tests the cohesive energies of 22 transition metals missed by 0.4 eV per atom on average, and a compound carries its elements' errors in proportion.", "The states at the Fermi level are averaged over about 0.1 eV.", "A label such as Pd1 counts that element's sites, in the structure's order.", "The formation energy is relative to fcc Pd (ferromagnetic in r²SCAN, unlike the real metal; the moments lower that metal by about 10 meV per Pd atom), diamond Ge and diamond Si."], "caution": "Some of these results are doubtful; see the notes after them.", "structure": {"cell": {"a": 3.493, "b": 5.707, "c": 6.199}, "sites": [["Pd", "2a", 0, 0.2358, 0], ["Pd", "2a", 0, 0.7576, 0.1181], ["Ge", "2a", 0, 0.5683, 0.7357], ["Si", "2a", 0, 0.0681, 0.3858]], "relaxed_in": "r²SCAN", "before_relaxation": {"source": "a calculated one from the Open Quantum Materials Database", "space_group": "Pmn2_1", "cell": {"a": 3.446, "b": 5.816, "c": 6.296}, "sites": [["Pd", "2a", 0, 0.2337, 0], ["Pd", "2a", 0, 0.7572, 0.1187], ["Ge", "2a", 0, 0.5671, 0.7388], ["Si", "2a", 0, 0.0671, 0.3845]]}}, "values": {"formation_energy_eV_per_atom": -0.461, "energy_above_hull_meV_per_atom": 52, "cohesive_energy_eV_per_atom": 4.65, "band_gap_eV": 0.0, "states_at_fermi_level_per_eV_per_atom": 0.25, "unenhanced_sommerfeld_coefficient_mJ_per_K2_per_mol_of_atoms": 0.59, "density_g_per_cm3": 8.43, "volume_Å3_per_atom": 15.45, "magnetic_order": "none", "dimensions_of_bonding": 3, "is_polar": true, "nearest_neighbours_Å": {"Pd–Si": 2.43, "Pd–Ge": 2.51}, "neighbours": {"Pd1": "3 Ge (1 at 2.51 and 2 at 2.54 Å), 3 Si (2 at 2.56 and 1 at 2.58 Å) and 4 Pd (1 at 2.83, 2 at 2.94 and 1 at 3.07 Å)", "Pd2": "3 Si (1 at 2.43 and 2 at 2.47 Å), 3 Ge (1 at 2.60 and 2 at 2.65 Å) and 4 Pd (1 at 2.83, 2 at 2.94 and 1 at 3.07 Å)", "Ge": "6 Pd at 2.51 to 2.65 Å and 2 Si at 2.87 Å", "Si": "6 Pd at 2.43 to 2.58 Å and 2 Ge at 2.87 Å"}, "shortest_distances_of_other_pairs_Å": {"Ge–Ge": 3.49, "Si–Si": 3.49}, "lowest_mixture_of_other_formulas": [{"formula": "Pd2Si", "space_group": "P-62m", "share_of_atoms": 0.75, "formation_energy_eV_per_atom": -0.683, "structure_is_from": "the Materials Project"}, {"formula": "Ge", "share_of_atoms": 0.25}], "energy_above_that_mixture_meV_per_atom": 52}, "notes_on_the_results": {"notes": ["Another structure of this formula, one from OQMD in space group P2_1/m, lies 3 meV per atom below the crystal, which counts as a tie, and has nearly the same volume.", "No lower state came from starting with parallel spins."]}, "run_times": {"relaxation_and_ground_state": ["The learned potential PET-MAD, first guess at the structure, which DFT may not use (8 atoms): 12 s on 4 vCPUs (Intel Xeon).", "r²SCAN single point, 5 runs (8 atoms): from 12 s (240 k-points, light settings) to 49 s (672 k-points) on 4 vCPUs (Intel Xeon), summing to 1.9 min.", "r²SCAN relaxation, 2 runs (8 atoms): 9 s (320 k-points, 4 steps) and 14 s (672 k-points, 5 steps) on 16 vCPUs (AMD EPYC).", "r²SCAN single point with band energies (8 atoms, 360 k-points, bands at 307 k-points): 13 s on 16 vCPUs (AMD EPYC).", "Together these used 18 vCPU-minutes."]}}